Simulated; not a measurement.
{"formula": "SrVO(PO4)", "space_group": "C2/c", "property": "refractive index and optical absorption", "method": {"name": "r²SCAN+U by independent particles, moved to HSE06's gap, without excitons, local fields, phonons or spin–orbit coupling", "program": "dft", "known_error": "We have no test on magnets, and in our tests on 54 other crystals with direct gaps over 1.2 eV, it missed the refractive index measured below the gap by 3% on average."}, "notes": ["HSE06 can hold up moments and open a false gap in a compound that is really a metal, as many with one d electron or a mixed valence are.", "The onsets share the error of HSE06's gap. In our tests on seven magnetic oxides of Ti or V, HSE06's gap was 0.9 to 2.2 eV wider than the measured one.", "Coordinates of k are in the reciprocal axes of the conventional cell.", "The remaining notes are on the crystal's structure and ground state.", "In our tests on oxides, the gap in r²SCAN with a U missed measured ones by 0.5 eV on average, and was about as often too wide as too narrow.", "r²SCAN+U can choose the wrong magnetic order, or give one to a crystal that really has none."], "caution": "Some of these results are doubtful; see the notes after them.", "structure": {"cell": {"a": 6.713, "b": 8.987, "c": 7.021, "beta": 112.97}, "sites": [["Sr", "4e", 0, 0.3315, 0.25], ["V", "4a", 0, 0, 0], ["P", "4e", 0, 0.6834, 0.25], ["O", "4e", 0, 0.0635, 0.25], ["O", "8f", 0.0988, 0.2186, 0.6275], ["O", "8f", 0.1723, 0.4187, 0.9063]], "relaxed_in": "r²SCAN+U (U = 1 eV on V)", "starting_structure": "a calculated one from the Alexandria database"}, "values": {"refractive_index_at_long_wavelengths": 2.09, "electronic_permittivity": 4.37, "refractive_index_at_589_nm": 2.48, "refractive_index_at_589_nm_by_polarisation": {"perpendicular to the bc plane": 1.72, "along b": 1.77, "along c": 3.51}, "birefringence_at_long_wavelengths": 0.971, "birefringence_at_589_nm": 1.787, "abbe_number": null, "onset_of_direct_absorption_at_1_per_μm_eV": 2.66, "onset_above_band_gap_eV": 0.34, "onset_of_direct_absorption_at_10_per_μm_eV": 2.66, "direct_absorption_at_589_nm_per_μm": 0, "efficiency_of_an_ideal_solar_cell_0.5_μm_thick_by_direct_absorption_percent": 8.1}, "ground_state": {"method": "r²SCAN+U", "program": "dft", "energy_above_hull_meV_per_atom": 31, "magnetic_order": "ferromagnetic", "kind_of_order_is_decided_in_this_method": false}, "notes_on_the_results": {"notes": ["Every transition is moved up by 1.88 eV, which makes the least direct gap 2.66 eV, as in HSE06. The band gap in HSE06 is 2.32 eV, and without phonons nothing is absorbed between the two.", "The transition across r²SCAN+U's least direct gap, at a point near k = (0.17, 0.96, −0.46), is weak: its Kane energy 2|p|²/m is 0.83 eV, as a mean over polarisations. No transition at that point up to 3.0 eV higher has a mean Kane energy of 1 eV. But absorption is strong just above that gap, so the transition across the least direct gap doesn't describe the edge.", "Some polarisation reaches 1 per μm at 2.66 eV, and each has done so by 4.88 eV. But they don't all reach it at once until 5.56 eV.", "Up to 10 eV, the mean ε₂, smoothed, has peaks of 15 at 2.8 eV, 0.79 at 6.1 eV and 2.7 at 8.5 eV.", "The mean index rises by 1.0842 from 656 to 486 nm, for an Abbe number of 1.4, which doesn't count, since the crystal absorbs at or near those wavelengths.", "Sunlight (AM1.5G) offers 8.6 mA/cm² above the band gap of 2.32 eV, of which a film 500 nm thick on a mirror, with no reflection at its front, absorbs 4.4 by direct transitions. With only the radiative loss of a perfect absorber with that gap, a film's efficiency would be 8.1%. With so indirect a gap a real film also absorbs with a phonon's help, as silicon does, and could be far more efficient. That is as uncertain as the absorption near the edge.", "The shift exceeds the gap that it corrects, so the strength of the absorption near the edge is uncertain. Where that absorption is strong, the index is uncertain too, even at long wavelengths. In a magnet one shift for all transitions is crude, and those within an ion's own shell, which colour many such crystals, are missing.", "The remaining notes are on the crystal's structure and ground state.", "The magnetic order is undecided, since the lowest states are too close to rank with confidence."]}, "run_times": {"this_property": ["HSE06 single point with band energies (16 atoms, 45 k-points, bands at 12 k-points, spin-polarised): 50 s on 16 vCPUs (AMD EPYC).", "r²SCAN+U single point with independent-particle optics, 2 runs (16 atoms, 240 k-points, spin-polarised): 36 s (1 k-point for the optics, 41 empty bands) and 9.9 min (65 empty bands) on 16 vCPUs (AMD EPYC).", "Together these used 3.0 vCPU-hours."]}}